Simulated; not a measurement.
{"formula": "Mg3MoN3", "space_group": "Cmcm", "property": "shifts of the vibrations at Γ with pressure", "method": {"name": "harmonic modes at Γ, from force constants by displacements in r²SCAN, in cells with 1% less and more volume, with the shape and atoms relaxed, in the same magnetic order", "program": "The DFT code, with our own scripts for the modes and their slopes", "known_error": "We haven't tested a magnet's slopes against measurement, but in 14 insulators without moments, half of 62 measured slopes, all under 10 cm⁻¹ per GPa, were met within 0.4."}, "notes": ["A Grüneisen parameter is −d ln ν/d ln V, and a slope is that times the frequency over the bulk modulus, both at zero pressure and 0 K.", "In our tests, two codes' Grüneisen parameters differed by up to 0.15 for lines above 170 cm⁻¹, and mostly by up to 0.4 for those from 90 to 150, and none under 90 was compared. For a line near 90 cm⁻¹ that pressure softens fast, they were −5.9 and −4.4.", "Polar modes are taken at their transverse frequencies.", "The remaining notes are on the crystal's structure and ground state.", "r²SCAN can choose the wrong magnetic order, or give one to a crystal that really has none."], "caution": "Some of these results are doubtful; see the notes after them.", "values": {"highest_mode_slope_cm-1_per_GPa": -4.6, "highest_mode_gruneisen_parameter": -0.26, "least_gruneisen_parameter_of_modes_from_50_cm-1": null, "modes": [{"frequency_cm-1": 126, "symmetry": "Ag", "allowed_in": "Raman", "gruneisen_parameter": -4.1, "slope_cm-1_per_GPa": -11.1, "kinetic_energy_and_motion": "Mo 83%"}, {"frequency_cm-1": 130, "symmetry": "B3g", "allowed_in": "Raman", "gruneisen_parameter": 2.0, "slope_cm-1_per_GPa": 5.4, "kinetic_energy_and_motion": "Mo 96%"}, {"frequency_cm-1": 140, "symmetry": "B1g", "allowed_in": "Raman", "gruneisen_parameter": 12.0, "slope_cm-1_per_GPa": 35.7, "kinetic_energy_and_motion": "Mg 47%, Mo 39%"}, {"frequency_cm-1": 181, "symmetry": "B1u", "allowed_in": "infrared", "gruneisen_parameter": 0.39, "slope_cm-1_per_GPa": 1.5, "kinetic_energy_and_motion": "Mo 50%, Mg 32%, N 18%"}, {"frequency_cm-1": 198, "symmetry": "B3u", "allowed_in": "infrared", "gruneisen_parameter": 3.06, "slope_cm-1_per_GPa": 12.9, "kinetic_energy_and_motion": "Mg 81%, Mo 17%"}, {"frequency_cm-1": 214, "symmetry": "B1g", "allowed_in": "Raman", "gruneisen_parameter": 2.69, "slope_cm-1_per_GPa": 12.3, "kinetic_energy_and_motion": "Mg 60%, Mo 30%"}, {"frequency_cm-1": 239, "symmetry": "B2u", "allowed_in": "infrared", "gruneisen_parameter": 0.06, "slope_cm-1_per_GPa": 0.3, "kinetic_energy_and_motion": "Mg 66%, Mo 32%"}, {"frequency_cm-1": 259, "symmetry": "Ag", "allowed_in": "Raman", "gruneisen_parameter": 1.07, "slope_cm-1_per_GPa": 5.9, "kinetic_energy_and_motion": "Mg 98%"}, {"frequency_cm-1": 259, "symmetry": "B2g", "allowed_in": "Raman", "gruneisen_parameter": 1.88, "slope_cm-1_per_GPa": 10.4, "kinetic_energy_and_motion": "Mg 85%, N 15%"}, {"frequency_cm-1": 269, "symmetry": "B2u", "allowed_in": "infrared", "gruneisen_parameter": 1.89, "slope_cm-1_per_GPa": 10.8, "kinetic_energy_and_motion": "Mg 93%"}, {"frequency_cm-1": 271, "symmetry": "B3g", "allowed_in": "Raman", "gruneisen_parameter": 0.65, "slope_cm-1_per_GPa": 3.8, "kinetic_energy_and_motion": "Mg 82%, N 18%"}, {"frequency_cm-1": 272, "symmetry": "B1u", "allowed_in": "infrared", "gruneisen_parameter": 0.2, "slope_cm-1_per_GPa": 1.2, "kinetic_energy_and_motion": "Mg 85%"}, {"frequency_cm-1": 273, "symmetry": "B1g", "allowed_in": "Raman", "gruneisen_parameter": 1.07, "slope_cm-1_per_GPa": 6.2, "kinetic_energy_and_motion": "Mg 88%"}, {"frequency_cm-1": 281, "symmetry": "Au", "allowed_in": "neither Raman nor infrared", "gruneisen_parameter": -0.34, "slope_cm-1_per_GPa": -2.0, "kinetic_energy_and_motion": "Mg 91%"}, {"frequency_cm-1": 282, "symmetry": "B1g", "allowed_in": "Raman", "gruneisen_parameter": 3.28, "slope_cm-1_per_GPa": 19.7, "kinetic_energy_and_motion": "Mg 62%, N 26%"}, {"frequency_cm-1": 291, "symmetry": "B3u", "allowed_in": "infrared", "gruneisen_parameter": 2.88, "slope_cm-1_per_GPa": 17.8, "kinetic_energy_and_motion": "Mg 62%, N 34%"}, {"frequency_cm-1": 321, "symmetry": "Ag", "allowed_in": "Raman", "gruneisen_parameter": 2.6, "slope_cm-1_per_GPa": 17.8, "kinetic_energy_and_motion": "Mg 92%"}, {"frequency_cm-1": 331, "symmetry": "B3u", "allowed_in": "infrared", "gruneisen_parameter": 1.01, "slope_cm-1_per_GPa": 7.1, "kinetic_energy_and_motion": "Mg 78%"}, {"frequency_cm-1": 350, "symmetry": "B3g", "allowed_in": "Raman", "gruneisen_parameter": 0.69, "slope_cm-1_per_GPa": 5.2, "kinetic_energy_and_motion": "Mg 92%"}, {"frequency_cm-1": 354, "symmetry": "B2u", "allowed_in": "infrared", "gruneisen_parameter": 0.82, "slope_cm-1_per_GPa": 6.2, "kinetic_energy_and_motion": "Mg 91%"}, {"frequency_cm-1": 358, "symmetry": "B2u", "allowed_in": "infrared", "gruneisen_parameter": 4.81, "slope_cm-1_per_GPa": 36.6, "kinetic_energy_and_motion": "N 82%"}, {"frequency_cm-1": 368, "symmetry": "Ag", "allowed_in": "Raman", "gruneisen_parameter": 1.07, "slope_cm-1_per_GPa": 8.4, "kinetic_energy_and_motion": "Mg 98%"}, {"frequency_cm-1": 372, "symmetry": "B1u", "allowed_in": "infrared", "gruneisen_parameter": 0.33, "slope_cm-1_per_GPa": 2.6, "kinetic_energy_and_motion": "N 63%, Mg 37%"}, {"frequency_cm-1": 392, "symmetry": "B3u", "allowed_in": "infrared", "gruneisen_parameter": 2.59, "slope_cm-1_per_GPa": 21.6, "kinetic_energy_and_motion": "N 68%, Mg 27%"}, {"frequency_cm-1": 398, "symmetry": "B3g", "allowed_in": "Raman", "gruneisen_parameter": 0.48, "slope_cm-1_per_GPa": 4.1, "kinetic_energy_and_motion": "N 77%, Mg 22%"}, {"frequency_cm-1": 406, "symmetry": "B1g", "allowed_in": "Raman", "gruneisen_parameter": 2.28, "slope_cm-1_per_GPa": 19.7, "kinetic_energy_and_motion": "N 65%, Mg 34%"}, {"frequency_cm-1": 409, "symmetry": "B2g", "allowed_in": "Raman", "gruneisen_parameter": 1.22, "slope_cm-1_per_GPa": 10.6, "kinetic_energy_and_motion": "N 85%, Mg 15%"}, {"frequency_cm-1": 416, "symmetry": "B1u", "allowed_in": "infrared", "gruneisen_parameter": 0.72, "slope_cm-1_per_GPa": 6.3, "kinetic_energy_and_motion": "N 89%"}, {"frequency_cm-1": 425, "symmetry": "Ag", "allowed_in": "Raman", "gruneisen_parameter": 3.52, "slope_cm-1_per_GPa": 31.8, "kinetic_energy_and_motion": "N 98%"}, {"frequency_cm-1": 435, "symmetry": "Au", "allowed_in": "neither Raman nor infrared", "gruneisen_parameter": 0.88, "slope_cm-1_per_GPa": 8.1, "kinetic_energy_and_motion": "N 91%"}, {"frequency_cm-1": 476, "symmetry": "B3u", "allowed_in": "infrared", "gruneisen_parameter": 1.58, "slope_cm-1_per_GPa": 16.0, "kinetic_energy_and_motion": "N 76%, Mg 16%"}, {"frequency_cm-1": 477, "symmetry": "B3g", "allowed_in": "Raman", "gruneisen_parameter": 0.87, "slope_cm-1_per_GPa": 8.8, "kinetic_energy_and_motion": "N 99%"}, {"frequency_cm-1": 545, "symmetry": "B1g", "allowed_in": "Raman", "gruneisen_parameter": 2.11, "slope_cm-1_per_GPa": 24.5, "kinetic_energy_and_motion": "N 95%"}, {"frequency_cm-1": 614, "symmetry": "B1g", "allowed_in": "Raman", "gruneisen_parameter": -0.61, "slope_cm-1_per_GPa": -7.9, "kinetic_energy_and_motion": "N 79%, Mo 16%; stretches Mo–N"}, {"frequency_cm-1": 642, "symmetry": "B2u", "allowed_in": "infrared", "gruneisen_parameter": null, "slope_cm-1_per_GPa": null, "kinetic_energy_and_motion": "N 88%; stretches Mo–N"}, {"frequency_cm-1": 675, "symmetry": "Ag", "allowed_in": "Raman", "gruneisen_parameter": null, "slope_cm-1_per_GPa": null, "kinetic_energy_and_motion": "N 90%; stretches Mo–N"}, {"frequency_cm-1": 705, "symmetry": "B3u", "allowed_in": "infrared", "gruneisen_parameter": -0.61, "slope_cm-1_per_GPa": -9.2, "kinetic_energy_and_motion": "N 88%; stretches Mo–N"}, {"frequency_cm-1": 765, "symmetry": "B2u", "allowed_in": "infrared", "gruneisen_parameter": -0.89, "slope_cm-1_per_GPa": -14.4, "kinetic_energy_and_motion": "N 99%; stretches Mo–N"}, {"frequency_cm-1": 827, "symmetry": "Ag", "allowed_in": "Raman", "gruneisen_parameter": -0.26, "slope_cm-1_per_GPa": -4.6, "kinetic_energy_and_motion": "N 99%; stretches Mo–N"}], "bulk_modulus_GPa": 47, "percent_change_of_axes_for_1_percent_of_volume": {"a": -0.25, "b": 1.14, "c": 0.12}}, "structure": {"cell": {"a": 8.281, "b": 9.067, "c": 4.449}, "sites": [["Mg", "4c", 0, 0.1077, 0.25], ["Mg", "8g", 0.24, 0.3799, 0.25], ["Mo", "4c", 0, 0.6603, 0.25], ["N", "4c", 0, 0.8719, 0.25], ["N", "8g", 0.2275, 0.6198, 0.25]], "relaxed_in": "r²SCAN", "starting_structure": "a guess, made by putting other elements into a known structure and scaling its cell"}, "ground_state": {"method": "r²SCAN", "program": "dft", "energy_above_hull_meV_per_atom": 217, "magnetic_order": "antiferromagnetic"}, "notes_on_the_results": {"notes": ["The lines at 642 and 675 cm⁻¹ move too unevenly on the two sides to have a single slope. Squeezing and stretching give Grüneisen parameters of −1.44 and −0.75 at 642 cm⁻¹; −1.25 and −0.71 at 675 cm⁻¹. Any other figure for such a line is the mean of the two sides', and counts as no value.", "A separate calculation of its harmonic spectrum, by frozen waves, found no imaginary mode at its own wavevectors.", "The remaining notes are on the crystal's structure and ground state.", "Calculated moments can open a gap as narrow as this crystal's in one that is really a metal, as r²SCAN's do in TaSe₂, though a real gap may also be wider."]}, "run_times": {"this_property": ["r²SCAN relaxation in a fixed cell, 8 runs (14 atoms, 216 k-points, spin-polarised): from 19 s (2 steps) to 35 s (5 steps) on 16 vCPUs (AMD EPYC), summing to 3.7 min.", "r²SCAN finite-difference Γ-point phonons with their ground state, 3 runs (14 atoms, 216 k-points, spin-polarised): 5.0 to 16 min each on 16 vCPUs, summing to 34 min.", "Together these used 9.9 vCPU-hours."]}}